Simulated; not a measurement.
{"material": "amorphous Hf₆₀Al₃₅Ta₅ oxide", "family": "amorphous high-κ oxides", "design": {"base": "Hf", "second": "Al", "second_percent": 35, "third": "Ta", "third_percent": 5, "fourth": null, "fourth_percent": 0, "nitrogen": 0}, "nominal_atomic_percent": {"Al": 12.28, "Hf": 21.05, "O": 64.91, "Ta": 1.75}, "method": "One cell of this glass, which learned potentials quenched from the melt and DFT then relaxed. One cell's values scatter about the glass's. Springs kept the hot anions from pairing. So fast a quench leaves more disorder than a real glass has, and the composition may really crystallise or unmix. VASP then calculated the cells in r²SCAN+rVV10 at one k-point, without spin. A cell counts as relaxed if no force is over 0.15 eV/Å. A learned potential proposes how the ions follow a strain or a field, and directions in which it slides are pinned. That can leave one cell's modulus a fifth too high. The moduli are Voigt's averages, an upper bound. Neighbours are counted within 1.32 times the cation's usual distance to its three nearest anions, and their means are over the cations. The mean bond length averages each kind of bond's median. The formation energy is from the elements' crystals and molecules, whose runs had their own cutoff and k-meshes, with no correction. The electrons' responses are plain r²SCAN's. The spectrum is of independent electrons on a finer mesh, with the empty bands raised by HSE06's shift. Tauc's line is fitted where α is 30,000 to 200,000 per cm, and no gap is given where it ends well below the cells' lowest transitions. The index is at 633 nm, from ε∞ in a finite field, with that spectrum's dispersion.", "check_against_measurements": {"summary": "Against measurements on dense films and bulk glasses of oxides and oxynitrides, this method's mean error, and its root-mean-square error in a change, were: density 1% low and 5% (45 cases); Young's modulus 18% low and 21% (29 cases); index 1% high and 3% (34 cases); dielectric constant κ 3% low and 37% (76 cases); Tauc gap 13% low and 23% (31 cases, and 1 with no value). Over amorphous materials of all sorts, they were 1% high and 2% for 50 bond lengths, and 1% high and 13% for 53 coordination numbers. No formation energy or thermal conductivity was compared.", "properties": {"density": {"bar": "met", "least_change_taken_as_resolved": "12%"}, "Young's modulus": {"bar": "missed, with an error in a change of 21% (23% among films), against a bar of 11% and 64% for predicting no change", "least_change_taken_as_resolved": "26%"}, "refractive index": {"bar": "missed, with an error in a change of 4.1% among films, against a bar of 3.5% and 19% for predicting no change", "least_change_taken_as_resolved": "7%"}, "dielectric constant κ": {"bar": "missed, with an error in a change of 37% (45% among films), against a bar of 15% and 90% for predicting no change", "least_change_taken_as_resolved": "57%"}, "Tauc gap": {"bar": "missed, with an error in a change of 23%, against a bar of 9% and 39% for predicting no change", "least_change_taken_as_resolved": "26%"}, "mean bond length": {"bar": "missed, with an error in a change of 2.7% among films, against a bar of 2% and 22% for predicting no change", "least_change_taken_as_resolved": "4%"}, "mean coordination number": {"bar": "missed, with an error in a change of 13% (15% among films), against a bar of 10% and 69% for predicting no change", "least_change_taken_as_resolved": "17%"}}}, "atoms_in_the_cell": {"Al": 12, "Hf": 21, "O": 65, "Ta": 2}, "density_g_per_cm3": 7.686, "youngs_modulus_gpa": 128.423, "mean_coordination": 5.657, "mean_bond_length_angstrom": 2.009, "formation_energy_ev_per_atom": -3.519, "static_dielectric_constant": 17.254, "refractive_index": 1.985, "tauc_gap_ev": 5.364, "bulk_modulus_gpa": 101.017, "shear_modulus_gpa": 49.849, "electronic_dielectric_constant": 3.835, "hse06_gap_between_levels_at_gamma_ev": 5.078, "failures": [], "structure_from_the_learned_potential": {"cubic_cell_side_angstrom": 10.609, "positions_angstrom": {"Al": [[0.354, 8.878, 3.381], [10.607, 9.188, 5.971], [0.257, 8.936, 0.733], [2.942, 4.343, 6.752], [6.833, 4.118, 9.426], [2.171, 0.973, 7.036], [4.231, 5.019, 3.894], [2.103, 0.257, 1.872], [3.106, 8.431, 10.543], [3.09, 10.123, 4.562], [2.822, 8.603, 7.284], [1.208, 6.219, 5.151]], "Hf": [[8.929, 0.794, 3.818], [5.391, 6.733, 1.507], [4.401, 0.496, 9.166], [5.49, 0.01, 1.911], [7.538, 1.031, 9.771], [1.788, 5.932, 1.782], [4.789, 2.018, 4.454], [8.025, 8.691, 1.815], [7.2, 3.844, 2.458], [4.528, 2.97, 1.095], [8.443, 6.495, 4.913], [7.315, 10.09, 6.743], [10.142, 3.606, 6.39], [5.976, 6.775, 8.403], [6.278, 4.115, 6.284], [10.214, 2.84, 1.255], [9.08, 6.014, 10.603], [5.052, 7.558, 5.446], [8.926, 8.842, 9.0], [1.431, 2.881, 3.893], [0.043, 1.025, 9.103]], "O": [[7.452, 6.667, 1.248], [0.538, 7.875, 4.849], [3.598, 1.117, 1.575], [4.226, 2.529, 9.699], [6.277, 9.03, 5.484], [8.919, 4.347, 1.02], [1.561, 4.184, 5.603], [3.583, 10.333, 7.53], [2.809, 3.995, 0.526], [10.276, 2.414, 4.687], [2.156, 1.114, 9.127], [9.967, 7.087, 8.667], [9.367, 1.411, 0.073], [7.441, 10.537, 2.637], [1.919, 9.564, 0.707], [5.687, 4.672, 8.171], [0.684, 5.832, 10.544], [10.314, 10.187, 4.564], [1.752, 6.757, 6.815], [0.968, 1.572, 2.283], [0.396, 1.829, 7.271], [4.629, 0.056, 3.824], [4.202, 5.078, 5.773], [1.315, 9.797, 6.944], [6.71, 6.321, 6.12], [8.217, 3.916, 6.287], [0.649, 2.873, 10.062], [7.815, 0.832, 5.379], [0.177, 4.669, 8.007], [9.42, 7.941, 0.348], [7.722, 2.778, 8.884], [5.023, 6.67, 3.675], [9.989, 9.752, 2.076], [7.709, 5.671, 9.264], [4.815, 4.809, 2.113], [5.856, 1.153, 0.255], [4.385, 9.631, 10.461], [10.145, 5.552, 5.384], [9.071, 8.852, 6.729], [6.2, 0.386, 8.263], [3.318, 8.66, 5.464], [0.049, 9.724, 9.707], [5.889, 3.919, 4.255], [1.982, 9.792, 3.27], [0.692, 7.567, 2.075], [2.693, 4.913, 8.484], [4.415, 7.546, 7.419], [8.643, 2.432, 2.593], [2.392, 5.882, 3.755], [3.433, 3.293, 3.66], [2.665, 1.158, 5.208], [8.817, 0.224, 8.297], [2.905, 2.699, 7.417], [5.199, 6.852, 10.151], [7.99, 5.236, 3.564], [3.285, 7.134, 1.158], [5.893, 8.65, 1.96], [2.3, 7.893, 9.039], [5.431, 2.309, 6.246], [7.773, 9.695, 10.542], [8.618, 7.965, 3.624], [6.35, 3.815, 0.495], [5.812, 2.125, 2.614], [7.098, 8.405, 8.223], [0.766, 4.15, 2.472]], "Ta": [[2.44, 3.19, 9.382], [1.047, 6.245, 8.582]]}}, "structure_relaxed_by_dft": {"cubic_cell_side_angstrom": 10.575, "positions_angstrom": {"Al": [[0.329, 8.828, 3.362], [10.569, 9.141, 5.951], [0.267, 8.882, 0.722], [2.945, 4.336, 6.739], [6.809, 4.107, 9.389], [2.15, 0.962, 7.021], [4.221, 5.005, 3.88], [2.089, 0.24, 1.852], [3.138, 8.378, 10.512], [3.075, 10.092, 4.529], [2.807, 8.571, 7.257], [1.214, 6.179, 5.127]], "Hf": [[8.915, 0.79, 3.793], [5.374, 6.721, 1.51], [4.37, 0.517, 9.144], [5.485, 0.018, 1.898], [7.502, 1.024, 9.73], [1.787, 5.876, 1.772], [4.793, 2.015, 4.438], [8.002, 8.663, 1.8], [7.175, 3.876, 2.456], [4.511, 2.968, 1.101], [8.443, 6.529, 4.934], [7.285, 10.066, 6.717], [10.116, 3.591, 6.369], [5.946, 6.758, 8.373], [6.262, 4.107, 6.272], [10.164, 2.816, 1.273], [9.052, 5.984, 10.564], [5.024, 7.531, 5.426], [8.888, 8.793, 8.962], [1.443, 2.841, 3.892], [0.034, 1.006, 9.081]], "O": [[7.426, 6.63, 1.237], [0.526, 7.826, 4.831], [3.573, 1.124, 1.567], [4.194, 2.547, 9.67], [6.269, 8.993, 5.443], [8.886, 4.331, 1.021], [1.571, 4.165, 5.579], [3.566, 10.304, 7.503], [2.799, 4.025, 0.544], [10.243, 2.396, 4.679], [2.15, 1.112, 9.104], [9.923, 7.03, 8.621], [9.32, 1.388, 0.079], [7.429, 10.518, 2.605], [1.929, 9.51, 0.69], [5.647, 4.655, 8.154], [0.696, 5.816, 10.506], [10.29, 10.148, 4.554], [1.758, 6.743, 6.783], [0.944, 1.542, 2.29], [0.394, 1.81, 7.25], [4.611, 0.057, 3.799], [4.195, 5.082, 5.752], [1.297, 9.753, 6.939], [6.688, 6.309, 6.117], [8.196, 3.907, 6.288], [0.644, 2.843, 10.068], [7.773, 0.837, 5.338], [0.233, 4.608, 8.001], [9.385, 7.908, 0.336], [7.723, 2.779, 8.858], [4.997, 6.659, 3.653], [9.96, 9.727, 2.05], [7.667, 5.669, 9.229], [4.846, 4.789, 2.121], [5.82, 1.177, 0.243], [4.385, 9.613, 10.437], [10.116, 5.52, 5.379], [9.023, 8.782, 6.678], [6.167, 0.392, 8.228], [3.299, 8.639, 5.438], [0.049, 9.677, 9.671], [5.878, 3.911, 4.255], [1.967, 9.745, 3.248], [0.68, 7.524, 2.054], [2.724, 4.925, 8.461], [4.385, 7.525, 7.393], [8.604, 2.443, 2.61], [2.397, 5.858, 3.743], [3.436, 3.287, 3.627], [2.633, 1.162, 5.175], [8.786, 0.203, 8.251], [2.874, 2.695, 7.4], [5.15, 6.891, 10.115], [7.952, 5.271, 3.588], [3.28, 7.098, 1.179], [5.881, 8.623, 1.968], [2.296, 7.86, 9.016], [5.4, 2.304, 6.247], [7.731, 9.656, 10.497], [8.638, 7.967, 3.602], [6.331, 3.818, 0.485], [5.804, 2.127, 2.6], [7.057, 8.396, 8.193], [0.759, 4.123, 2.474]], "Ta": [[2.411, 3.202, 9.35], [1.063, 6.235, 8.554]]}}, "run_times": ["melt and quench on the learned potential PET-MAD-S 1.6 (with VASP's single points, to correct its pressure), 6 runs (99 to 100 atoms): 5,852 to 9,553 s each on 4 vCPUs (AMD EPYC).", "r²SCAN+rVV10 relaxation in VASP, 6 runs (99 to 100 atoms): 252 to 929 s each on 16 vCPUs (AMD EPYC, Intel Xeon).", "r²SCAN response to a field in VASP, 4 runs (99 to 100 atoms): 1,087 to 1,509 s each on 16 vCPUs (AMD EPYC).", "r²SCAN+rVV10 force constants in VASP, 4 runs (99 to 100 atoms): 547 to 1,237 s each on 16 vCPUs (AMD EPYC).", "r²SCAN+rVV10 elastic constants in VASP, 6 runs (99 to 100 atoms): 857 to 1,570 s each on 16 vCPUs (AMD EPYC, Intel Xeon).", "HSE06 levels in VASP, 4 runs (99 to 100 atoms): 176 to 201 s each on 16 vCPUs (AMD EPYC, Intel Xeon).", "r²SCAN optical spectrum in VASP, 4 runs (99 to 100 atoms): 513 to 966 s each on 16 vCPUs (AMD EPYC)."]}